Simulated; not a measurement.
{"series": "on hydroxylated monoclinic ZrO₂(-111), with 4.5 bridging OH per nm²: M(NMe₂)₄ binds at O–H and loses NMe₂ as HNMe₂", "what_changes": "the central atom M", "about": "These values are gathered from the members' own records, and the series may have further members that aren't given here. A pair of members is compared in the methods that have both. The methods disagree on it if two put it in opposite orders, each by more than any stated margin, and it's otherwise too close to tell if one is within that margin. Signs are counted likewise. A percentage is null where the mean size is within the margin. Agreement between methods doesn't show that they're right.", "quantities": [{"quantity": "the barrier from the lowest earlier minimum on the surface to the saddle, in eV", "methods_and_checks": ["Plane-wave PAW DFT on slabs in the DFT code, with no zero-point terms. A learned potential proposed the structures, r²SCAN+rVV10 converged them, and any other method is a single point on those. This sort of step missed our check against measurements. Against 4 measured apparent activation energies, of silanes with silica's OH and of water with Al–CH₃, with zero-point terms added, r²SCAN+rVV10 was off by 0.27 eV on average (31% of their mean size), and too low in 2. On the same structures the error was 0.26 eV (30%) in HSE06-D3(BJ), 0.28 eV (33%) in rev-vdW-DF2, 0.48 eV (56%) in RPBE. Of 5 differences over 0.3 eV between those cases, r²SCAN+rVV10 had the right sign in 3, and was off by 0.45 eV (55%) on average. One reference was measured in supercritical CO₂, and one is our slope through two measured rates. No barrier of a metal precursor, or on a nitride, was checked. As a rough test of energies, one molecule's ligand exchanges in r²SCAN+rVV10 released this share of a whole cycle's measured heat, which includes the film's condensation: 72% for Al₂O₃. RPBE has no dispersion term, so can put a state that dispersion binds, as it does a large adsorbed molecule, far too high. The methods' agreement is therefore also counted without it."], "members": [{"member": "Hf", "r²SCAN+rVV10": 0.35, "HSE06-D3(BJ)": 0.23, "rev-vdW-DF2": 0.27, "RPBE": 0.27, "ωB97M-V": 0.41}, {"member": "Ti", "r²SCAN+rVV10": 0.19, "HSE06-D3(BJ)": 0.22, "rev-vdW-DF2": 0.16, "RPBE": 0.26, "ωB97M-V": 0.31}, {"member": "Zr", "note": "Its value was withheld."}], "agreement": {"margin": 0.03, "all methods but RPBE": {"on_each_member's_sign": {"agree": 2, "disagree": 0}, "on_each_pair's_order": {"agree": 0, "disagree": 0, "too_close_to_tell": 1}}, "all methods": {"on_each_member's_sign": {"agree": 2, "disagree": 0}, "on_each_pair's_order": {"agree": 0, "disagree": 0, "too_close_to_tell": 1}}, "HSE06-D3(BJ) against r²SCAN+rVV10": {"on_each_member's_sign": {"agree": 2, "disagree": 0}, "on_each_pair's_order": {"agree": 0, "disagree": 0, "too_close_to_tell": 1}, "mean_difference": -0.045, "mean_absolute_difference_as_percent_of_the_mean_size": 27.8, "mean_absolute_difference_in_changes_between_members_as_percent_of_their_mean_size": 93.7}, "rev-vdW-DF2 against r²SCAN+rVV10": {"on_each_member's_sign": {"agree": 2, "disagree": 0}, "on_each_pair's_order": {"agree": 1, "disagree": 0}, "mean_difference": -0.055, "mean_absolute_difference_as_percent_of_the_mean_size": 20.4, "mean_absolute_difference_in_changes_between_members_as_percent_of_their_mean_size": 31.2}, "ωB97M-V against r²SCAN+rVV10": {"on_each_member's_sign": {"agree": 2, "disagree": 0}, "on_each_pair's_order": {"agree": 1, "disagree": 0}, "mean_difference": 0.09, "mean_absolute_difference_as_percent_of_the_mean_size": 33.3, "mean_absolute_difference_in_changes_between_members_as_percent_of_their_mean_size": 37.5}, "RPBE against r²SCAN+rVV10": {"on_each_member's_sign": {"agree": 2, "disagree": 0}, "on_each_pair's_order": {"agree": 0, "disagree": 0, "too_close_to_tell": 1}, "mean_difference": -0.005, "mean_absolute_difference_as_percent_of_the_mean_size": 27.8, "mean_absolute_difference_in_changes_between_members_as_percent_of_their_mean_size": 93.7}}}, {"quantity": "the largest rise on the whole way from the reactants to the products, any desorption included, in eV", "methods_and_checks": ["Plane-wave PAW DFT on slabs in the DFT code, with no zero-point terms. A learned potential proposed the structures, r²SCAN+rVV10 converged them, and any other method is a single point on those. This sort of step missed our check against measurements. Against 4 measured apparent activation energies, of silanes with silica's OH and of water with Al–CH₃, with zero-point terms added, r²SCAN+rVV10 was off by 0.27 eV on average (31% of their mean size), and too low in 2. On the same structures the error was 0.26 eV (30%) in HSE06-D3(BJ), 0.28 eV (33%) in rev-vdW-DF2, 0.48 eV (56%) in RPBE. Of 5 differences over 0.3 eV between those cases, r²SCAN+rVV10 had the right sign in 3, and was off by 0.45 eV (55%) on average. One reference was measured in supercritical CO₂, and one is our slope through two measured rates. No barrier of a metal precursor, or on a nitride, was checked. As a rough test of energies, one molecule's ligand exchanges in r²SCAN+rVV10 released this share of a whole cycle's measured heat, which includes the film's condensation: 72% for Al₂O₃. RPBE has no dispersion term, so can put a state that dispersion binds, as it does a large adsorbed molecule, far too high. The methods' agreement is therefore also counted without it."], "members": [{"member": "Hf", "r²SCAN+rVV10": 0.61, "HSE06-D3(BJ)": 0.55, "rev-vdW-DF2": 0.47, "RPBE": 1.09, "ωB97M-V": 0.68}, {"member": "Ti", "r²SCAN+rVV10": 0.19, "HSE06-D3(BJ)": 0.22, "rev-vdW-DF2": 0.16, "RPBE": 2.05, "ωB97M-V": 0.31}, {"member": "Zr", "note": "Its own record lists a doubt. Its largest rise ends at a product far above its lowest.", "r²SCAN+rVV10": 0.73, "HSE06-D3(BJ)": 0.64, "rev-vdW-DF2": 0.59, "RPBE": 1.14, "ωB97M-V": 0.78}], "agreement": {"margin": 0.03, "all methods but RPBE": {"on_each_member's_sign": {"agree": 3, "disagree": 0}, "on_each_pair's_order": {"agree": 3, "disagree": 0}}, "all methods": {"on_each_member's_sign": {"agree": 3, "disagree": 0}, "on_each_pair's_order": {"agree": 1, "disagree": 2}}, "HSE06-D3(BJ) against r²SCAN+rVV10": {"on_each_member's_sign": {"agree": 3, "disagree": 0}, "on_each_pair's_order": {"agree": 3, "disagree": 0}, "mean_difference": -0.04, "mean_absolute_difference_as_percent_of_the_mean_size": 11.8, "mean_absolute_difference_in_changes_between_members_as_percent_of_their_mean_size": 22.2}, "rev-vdW-DF2 against r²SCAN+rVV10": {"on_each_member's_sign": {"agree": 3, "disagree": 0}, "on_each_pair's_order": {"agree": 3, "disagree": 0}, "mean_difference": -0.103, "mean_absolute_difference_as_percent_of_the_mean_size": 20.3, "mean_absolute_difference_in_changes_between_members_as_percent_of_their_mean_size": 20.4}, "ωB97M-V against r²SCAN+rVV10": {"on_each_member's_sign": {"agree": 3, "disagree": 0}, "on_each_pair's_order": {"agree": 3, "disagree": 0}, "mean_difference": 0.08, "mean_absolute_difference_as_percent_of_the_mean_size": 15.7, "mean_absolute_difference_in_changes_between_members_as_percent_of_their_mean_size": 13.0}, "RPBE against r²SCAN+rVV10": {"on_each_member's_sign": {"agree": 3, "disagree": 0}, "on_each_pair's_order": {"agree": 1, "disagree": 2}, "mean_difference": 0.917, "mean_absolute_difference_as_percent_of_the_mean_size": 179.7, "mean_absolute_difference_in_changes_between_members_as_percent_of_their_mean_size": 268.5}}}, {"quantity": "the saddle's energy from the gas, in eV", "methods_and_checks": ["Plane-wave PAW DFT on slabs in the DFT code, with no zero-point terms. A learned potential proposed the structures, r²SCAN+rVV10 converged them, and any other method is a single point on those. This sort of step missed our check against measurements. Against 4 measured apparent activation energies, of silanes with silica's OH and of water with Al–CH₃, with zero-point terms added, r²SCAN+rVV10 was off by 0.27 eV on average (31% of their mean size), and too low in 2. On the same structures the error was 0.26 eV (30%) in HSE06-D3(BJ), 0.28 eV (33%) in rev-vdW-DF2, 0.48 eV (56%) in RPBE. Of 5 differences over 0.3 eV between those cases, r²SCAN+rVV10 had the right sign in 3, and was off by 0.45 eV (55%) on average. One reference was measured in supercritical CO₂, and one is our slope through two measured rates. No barrier of a metal precursor, or on a nitride, was checked. As a rough test of energies, one molecule's ligand exchanges in r²SCAN+rVV10 released this share of a whole cycle's measured heat, which includes the film's condensation: 72% for Al₂O₃. RPBE has no dispersion term, so can put a state that dispersion binds, as it does a large adsorbed molecule, far too high. The methods' agreement is therefore also counted without it."], "members": [{"member": "Hf", "r²SCAN+rVV10": -2.64, "HSE06-D3(BJ)": -2.95, "rev-vdW-DF2": -2.08, "RPBE": 1.09, "ωB97M-V": -2.85}, {"member": "Ti", "r²SCAN+rVV10": -1.55, "HSE06-D3(BJ)": -1.75, "rev-vdW-DF2": -1.1, "RPBE": 2.05, "ωB97M-V": -1.51}, {"member": "Zr", "note": "Its value was withheld."}], "agreement": {"margin": 0.03, "all methods but RPBE": {"on_each_member's_sign": {"agree": 2, "disagree": 0}, "on_each_pair's_order": {"agree": 1, "disagree": 0}}, "all methods": {"on_each_member's_sign": {"agree": 0, "disagree": 2}, "on_each_pair's_order": {"agree": 1, "disagree": 0}}, "HSE06-D3(BJ) against r²SCAN+rVV10": {"on_each_member's_sign": {"agree": 2, "disagree": 0}, "on_each_pair's_order": {"agree": 1, "disagree": 0}, "mean_difference": -0.255, "mean_absolute_difference_as_percent_of_the_mean_size": 12.2, "mean_absolute_difference_in_changes_between_members_as_percent_of_their_mean_size": 10.1}, "rev-vdW-DF2 against r²SCAN+rVV10": {"on_each_member's_sign": {"agree": 2, "disagree": 0}, "on_each_pair's_order": {"agree": 1, "disagree": 0}, "mean_difference": 0.505, "mean_absolute_difference_as_percent_of_the_mean_size": 24.1, "mean_absolute_difference_in_changes_between_members_as_percent_of_their_mean_size": 10.1}, "ωB97M-V against r²SCAN+rVV10": {"on_each_member's_sign": {"agree": 2, "disagree": 0}, "on_each_pair's_order": {"agree": 1, "disagree": 0}, "mean_difference": -0.085, "mean_absolute_difference_as_percent_of_the_mean_size": 6.0, "mean_absolute_difference_in_changes_between_members_as_percent_of_their_mean_size": 22.9}, "RPBE against r²SCAN+rVV10": {"on_each_member's_sign": {"agree": 0, "disagree": 2}, "on_each_pair's_order": {"agree": 1, "disagree": 0}, "mean_difference": 3.67, "mean_absolute_difference_as_percent_of_the_mean_size": 174.9, "mean_absolute_difference_in_changes_between_members_as_percent_of_their_mean_size": 11.9}}}, {"quantity": "the adsorption energy, in eV", "methods_and_checks": ["Plane-wave PAW DFT on slabs in the DFT code, with no zero-point terms. A learned potential proposed the structures, r²SCAN+rVV10 converged them, and any other method is a single point on those. This sort of step missed our check against measurements. Against 4 measured apparent activation energies, of silanes with silica's OH and of water with Al–CH₃, with zero-point terms added, r²SCAN+rVV10 was off by 0.27 eV on average (31% of their mean size), and too low in 2. On the same structures the error was 0.26 eV (30%) in HSE06-D3(BJ), 0.28 eV (33%) in rev-vdW-DF2, 0.48 eV (56%) in RPBE. Of 5 differences over 0.3 eV between those cases, r²SCAN+rVV10 had the right sign in 3, and was off by 0.45 eV (55%) on average. One reference was measured in supercritical CO₂, and one is our slope through two measured rates. No barrier of a metal precursor, or on a nitride, was checked. As a rough test of energies, one molecule's ligand exchanges in r²SCAN+rVV10 released this share of a whole cycle's measured heat, which includes the film's condensation: 72% for Al₂O₃. RPBE has no dispersion term, so can put a state that dispersion binds, as it does a large adsorbed molecule, far too high. The methods' agreement is therefore also counted without it."], "members": [{"member": "Hf", "note": "In its adsorbed state a bond of the surface's own has already changed.", "r²SCAN+rVV10": -2.99, "HSE06-D3(BJ)": -3.18, "rev-vdW-DF2": -2.35, "RPBE": 0.82, "ωB97M-V": -3.26}, {"member": "Ti", "note": "In its adsorbed state a bond of the surface's own has already changed.", "r²SCAN+rVV10": -1.74, "HSE06-D3(BJ)": -1.97, "rev-vdW-DF2": -1.26, "RPBE": 1.79, "ωB97M-V": -1.82}, {"member": "Zr", "note": "Its own record lists a doubt. In its adsorbed state a bond of the surface's own has already changed. Its largest rise ends at a product far above its lowest.", "r²SCAN+rVV10": -3.07, "HSE06-D3(BJ)": -3.25, "rev-vdW-DF2": -2.44, "RPBE": 0.74, "ωB97M-V": -3.32}], "agreement": {"margin": 0.03, "all methods but RPBE": {"on_each_member's_sign": {"agree": 3, "disagree": 0}, "on_each_pair's_order": {"agree": 3, "disagree": 0}}, "all methods": {"on_each_member's_sign": {"agree": 0, "disagree": 3}, "on_each_pair's_order": {"agree": 3, "disagree": 0}}, "HSE06-D3(BJ) against r²SCAN+rVV10": {"on_each_member's_sign": {"agree": 3, "disagree": 0}, "on_each_pair's_order": {"agree": 3, "disagree": 0}, "mean_difference": -0.2, "mean_absolute_difference_as_percent_of_the_mean_size": 7.7, "mean_absolute_difference_in_changes_between_members_as_percent_of_their_mean_size": 3.8}, "rev-vdW-DF2 against r²SCAN+rVV10": {"on_each_member's_sign": {"agree": 3, "disagree": 0}, "on_each_pair's_order": {"agree": 3, "disagree": 0}, "mean_difference": 0.583, "mean_absolute_difference_as_percent_of_the_mean_size": 22.4, "mean_absolute_difference_in_changes_between_members_as_percent_of_their_mean_size": 12.0}, "ωB97M-V against r²SCAN+rVV10": {"on_each_member's_sign": {"agree": 3, "disagree": 0}, "on_each_pair's_order": {"agree": 3, "disagree": 0}, "mean_difference": -0.2, "mean_absolute_difference_as_percent_of_the_mean_size": 7.7, "mean_absolute_difference_in_changes_between_members_as_percent_of_their_mean_size": 14.3}, "RPBE against r²SCAN+rVV10": {"on_each_member's_sign": {"agree": 0, "disagree": 3}, "on_each_pair's_order": {"agree": 3, "disagree": 0}, "mean_difference": 3.72, "mean_absolute_difference_as_percent_of_the_mean_size": 142.9, "mean_absolute_difference_in_changes_between_members_as_percent_of_their_mean_size": 21.1}}}, {"quantity": "the reaction energy, in eV", "methods_and_checks": ["Plane-wave PAW DFT on slabs in the DFT code, with no zero-point terms. A learned potential proposed the structures, r²SCAN+rVV10 converged them, and any other method is a single point on those. This sort of step missed our check against measurements. Against 4 measured apparent activation energies, of silanes with silica's OH and of water with Al–CH₃, with zero-point terms added, r²SCAN+rVV10 was off by 0.27 eV on average (31% of their mean size), and too low in 2. On the same structures the error was 0.26 eV (30%) in HSE06-D3(BJ), 0.28 eV (33%) in rev-vdW-DF2, 0.48 eV (56%) in RPBE. Of 5 differences over 0.3 eV between those cases, r²SCAN+rVV10 had the right sign in 3, and was off by 0.45 eV (55%) on average. One reference was measured in supercritical CO₂, and one is our slope through two measured rates. No barrier of a metal precursor, or on a nitride, was checked. As a rough test of energies, one molecule's ligand exchanges in r²SCAN+rVV10 released this share of a whole cycle's measured heat, which includes the film's condensation: 72% for Al₂O₃. RPBE has no dispersion term, so can put a state that dispersion binds, as it does a large adsorbed molecule, far too high. The methods' agreement is therefore also counted without it."], "members": [{"member": "Hf", "r²SCAN+rVV10": -3.19, "HSE06-D3(BJ)": -3.5, "rev-vdW-DF2": -2.72, "RPBE": -0.85, "ωB97M-V": -3.37}, {"member": "Ti", "r²SCAN+rVV10": -2.95, "HSE06-D3(BJ)": -3.28, "rev-vdW-DF2": -2.51, "RPBE": -0.68, "ωB97M-V": -3.12}, {"member": "Zr", "note": "Its own record lists a doubt. Its largest rise ends at a product far above its lowest.", "r²SCAN+rVV10": -3.22, "HSE06-D3(BJ)": -3.55, "rev-vdW-DF2": -2.76, "RPBE": -0.88, "ωB97M-V": -3.42}], "agreement": {"margin": 0.03, "all methods but RPBE": {"on_each_member's_sign": {"agree": 3, "disagree": 0}, "on_each_pair's_order": {"agree": 2, "disagree": 0, "too_close_to_tell": 1}}, "all methods": {"on_each_member's_sign": {"agree": 3, "disagree": 0}, "on_each_pair's_order": {"agree": 2, "disagree": 0, "too_close_to_tell": 1}}, "HSE06-D3(BJ) against r²SCAN+rVV10": {"on_each_member's_sign": {"agree": 3, "disagree": 0}, "on_each_pair's_order": {"agree": 2, "disagree": 0, "too_close_to_tell": 1}, "mean_difference": -0.323, "mean_absolute_difference_as_percent_of_the_mean_size": 10.4, "mean_absolute_difference_in_changes_between_members_as_percent_of_their_mean_size": 7.4}, "rev-vdW-DF2 against r²SCAN+rVV10": {"on_each_member's_sign": {"agree": 3, "disagree": 0}, "on_each_pair's_order": {"agree": 2, "disagree": 0, "too_close_to_tell": 1}, "mean_difference": 0.457, "mean_absolute_difference_as_percent_of_the_mean_size": 14.6, "mean_absolute_difference_in_changes_between_members_as_percent_of_their_mean_size": 11.1}, "ωB97M-V against r²SCAN+rVV10": {"on_each_member's_sign": {"agree": 3, "disagree": 0}, "on_each_pair's_order": {"agree": 2, "disagree": 0, "too_close_to_tell": 1}, "mean_difference": -0.183, "mean_absolute_difference_as_percent_of_the_mean_size": 5.9, "mean_absolute_difference_in_changes_between_members_as_percent_of_their_mean_size": 11.1}, "RPBE against r²SCAN+rVV10": {"on_each_member's_sign": {"agree": 3, "disagree": 0}, "on_each_pair's_order": {"agree": 2, "disagree": 0, "too_close_to_tell": 1}, "mean_difference": 2.32, "mean_absolute_difference_as_percent_of_the_mean_size": 74.3, "mean_absolute_difference_in_changes_between_members_as_percent_of_their_mean_size": 25.9}}}]}